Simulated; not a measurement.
{"series": "The ions of TiH₃₋ₙClₙ, in the gas", "what_changes": "the number of H ligands that Cl replaces, n", "about": "These values are gathered from the members' own records, and the series may have further members that aren't given here. A pair of members is compared in the methods that have both. The methods disagree on it if two put it in opposite orders, each by more than any stated margin, and it's otherwise too close to tell if one is within that margin. Signs are counted likewise. A percentage is null where the mean size is within the margin. Agreement between methods doesn't show that they're right.", "quantities": [{"quantity": "the vertical ionisation energy, in eV", "methods_and_checks": ["Single points in PySCF, in a triple-zeta basis with diffuse functions (quadruple zeta for CCSD(T)), on ωB97X-D3(BJ) structures, with a shared spin–orbit shift and, unless the value is vertical, zero-point energy. A member may never have been made. The check that follows covers only the members that are marked as within it. On 24 measured vertical ionisation energies of transition metals' compounds (d⁰ and d¹⁰ halides and oxides, metallocenes and two carbonyls), ωB97M-V is off by a mean of 0.22 eV (2.3%), which passes the limit of 5% that was set beforehand, as do its trends."], "members": [{"member": "TiH3", "ωB97M-V": 8.82, "PBE0-D3(BJ)": 8.76, "r²SCAN-D4": 8.62, "B2GP-PLYP-D3(BJ)": 8.8, "CCSD(T)": 8.7}, {"member": "TiH2Cl", "ωB97M-V": 9.11, "PBE0-D3(BJ)": 8.99, "r²SCAN-D4": 8.78, "B2GP-PLYP-D3(BJ)": 8.99, "CCSD(T)": 8.95}, {"member": "TiHCl2", "ωB97M-V": 9.29, "PBE0-D3(BJ)": 9.14, "r²SCAN-D4": 8.85, "B2GP-PLYP-D3(BJ)": 9.03, "CCSD(T)": 9.06}, {"member": "TiCl3", "note": "It's within the check. CCSD(T) is unsure, since its triples move it by 0.82 eV for this value.", "ωB97M-V": 9.45, "PBE0-D3(BJ)": 9.24, "r²SCAN-D4": 8.87, "B2GP-PLYP-D3(BJ)": 8.96, "CCSD(T)": 9.1}], "agreement": {"margin": 0.05, "all methods": {"on_each_member's_sign": {"agree": 4, "disagree": 0}, "on_each_pair's_order": {"agree": 3, "disagree": 1, "too_close_to_tell": 2}}, "PBE0-D3(BJ) against ωB97M-V": {"on_each_member's_sign": {"agree": 4, "disagree": 0}, "on_each_pair's_order": {"agree": 6, "disagree": 0}, "mean_difference": -0.135, "mean_absolute_difference_as_percent_of_the_mean_size": 1.5, "mean_absolute_difference_in_changes_between_members_as_percent_of_their_mean_size": 23.2}, "r²SCAN-D4 against ωB97M-V": {"on_each_member's_sign": {"agree": 4, "disagree": 0}, "on_each_pair's_order": {"agree": 5, "disagree": 0, "too_close_to_tell": 1}, "mean_difference": -0.388, "mean_absolute_difference_as_percent_of_the_mean_size": 4.2, "mean_absolute_difference_in_changes_between_members_as_percent_of_their_mean_size": 60.4}, "B2GP-PLYP-D3(BJ) against ωB97M-V": {"on_each_member's_sign": {"agree": 4, "disagree": 0}, "on_each_pair's_order": {"agree": 3, "disagree": 1, "too_close_to_tell": 2}, "mean_difference": -0.222, "mean_absolute_difference_as_percent_of_the_mean_size": 2.4, "mean_absolute_difference_in_changes_between_members_as_percent_of_their_mean_size": 74.9}, "CCSD(T) against ωB97M-V": {"on_each_member's_sign": {"agree": 4, "disagree": 0}, "on_each_pair's_order": {"agree": 5, "disagree": 0, "too_close_to_tell": 1}, "mean_difference": -0.215, "mean_absolute_difference_as_percent_of_the_mean_size": 2.3, "mean_absolute_difference_in_changes_between_members_as_percent_of_their_mean_size": 36.7}}}, {"quantity": "the adiabatic ionisation energy, in eV", "methods_and_checks": ["Single points in PySCF, in a triple-zeta basis with diffuse functions (quadruple zeta for CCSD(T)), on ωB97X-D3(BJ) structures, with a shared spin–orbit shift and, unless the value is vertical, zero-point energy. A member may never have been made. Each ion has the lowest form that any start reached. Other isomers weren't searched for, and may lie lower. The check that follows covers only the members that are marked as within it. On 23 measured adiabatic ionisation energies of transition metals' compounds (small oxides, carbonyls, Cp compounds and three monofluorides), ωB97M-V is off by a mean of 0.22 eV (2.9%), which passes the limit of 5% that was set beforehand, as do its trends."], "members": [{"member": "TiH3", "note": "TiH3⁺ has 1 new H–H contact at a bonding distance (0.77 Å). So this value isn't comparable with an intact ion's.", "ωB97M-V": 7.07, "PBE0-D3(BJ)": 7.04, "r²SCAN-D4": 7.2, "B2GP-PLYP-D3(BJ)": 7.01, "CCSD(T)": 7.24}, {"member": "TiH2Cl", "note": "TiH2Cl⁺ has 1 new H–H contact at a bonding distance (0.77 Å). So this value isn't comparable with an intact ion's.", "ωB97M-V": 7.41, "PBE0-D3(BJ)": 7.38, "r²SCAN-D4": 7.51, "B2GP-PLYP-D3(BJ)": 7.37, "CCSD(T)": 7.6}, {"member": "TiHCl2", "note": "The triplet of TiHCl2⁺ lies too close to its singlet to be sure of its spin.", "ωB97M-V": 8.83, "PBE0-D3(BJ)": 8.69, "r²SCAN-D4": 8.43, "B2GP-PLYP-D3(BJ)": 8.57, "CCSD(T)": 8.56}, {"member": "TiCl3", "note": "CCSD(T) is unsure, since its triples move it by 0.73 eV for this value.", "ωB97M-V": 9.18, "PBE0-D3(BJ)": 8.98, "r²SCAN-D4": 8.67, "B2GP-PLYP-D3(BJ)": 8.76, "CCSD(T)": 8.86}], "agreement": {"margin": 0.05, "all methods": {"on_each_member's_sign": {"agree": 4, "disagree": 0}, "on_each_pair's_order": {"agree": 6, "disagree": 0}}, "PBE0-D3(BJ) against ωB97M-V": {"on_each_member's_sign": {"agree": 4, "disagree": 0}, "on_each_pair's_order": {"agree": 6, "disagree": 0}, "mean_difference": -0.1, "mean_absolute_difference_as_percent_of_the_mean_size": 1.2, "mean_absolute_difference_in_changes_between_members_as_percent_of_their_mean_size": 8.0}, "r²SCAN-D4 against ωB97M-V": {"on_each_member's_sign": {"agree": 4, "disagree": 0}, "on_each_pair's_order": {"agree": 6, "disagree": 0}, "mean_difference": -0.17, "mean_absolute_difference_as_percent_of_the_mean_size": 3.5, "mean_absolute_difference_in_changes_between_members_as_percent_of_their_mean_size": 31.2}, "B2GP-PLYP-D3(BJ) against ωB97M-V": {"on_each_member's_sign": {"agree": 4, "disagree": 0}, "on_each_pair's_order": {"agree": 6, "disagree": 0}, "mean_difference": -0.195, "mean_absolute_difference_as_percent_of_the_mean_size": 2.4, "mean_absolute_difference_in_changes_between_members_as_percent_of_their_mean_size": 17.3}, "CCSD(T) against ωB97M-V": {"on_each_member's_sign": {"agree": 4, "disagree": 0}, "on_each_pair's_order": {"agree": 6, "disagree": 0}, "mean_difference": -0.0575, "mean_absolute_difference_as_percent_of_the_mean_size": 2.9, "mean_absolute_difference_in_changes_between_members_as_percent_of_their_mean_size": 25.4}}}, {"quantity": "the adiabatic electron affinity, in eV", "methods_and_checks": ["Single points in PySCF, in a triple-zeta basis with diffuse functions (quadruple zeta for CCSD(T)), on ωB97X-D3(BJ) structures, with a shared spin–orbit shift and, unless the value is vertical, zero-point energy. A member may never have been made. Each ion has the lowest form that any start reached. Other isomers weren't searched for, and may lie lower. The check that follows covers only the members that are marked as within it. On 36 measured adiabatic electron affinities of transition metals' compounds (mostly oxides and carbonyls, with only two halides), ωB97M-V is off by a mean of 0.20 eV (9.8%), which passes the limit of 12% that was set beforehand, as do its trends."], "members": [{"member": "TiH3", "note": "It's within the check.", "ωB97M-V": 1.21, "PBE0-D3(BJ)": 1.19, "r²SCAN-D4": 1.14, "B2GP-PLYP-D3(BJ)": 1.09, "CCSD(T)": 1.11}, {"member": "TiH2Cl", "ωB97M-V": 1.61, "PBE0-D3(BJ)": 1.56, "r²SCAN-D4": 1.49, "B2GP-PLYP-D3(BJ)": 1.47, "CCSD(T)": 1.46}, {"member": "TiHCl2", "ωB97M-V": 1.9, "PBE0-D3(BJ)": 1.81, "r²SCAN-D4": 1.7, "B2GP-PLYP-D3(BJ)": 1.74, "CCSD(T)": 1.72}, {"member": "TiCl3", "ωB97M-V": 2.18, "PBE0-D3(BJ)": 2.04, "r²SCAN-D4": 1.84, "B2GP-PLYP-D3(BJ)": 2.0, "CCSD(T)": 1.96}], "agreement": {"margin": 0.05, "all methods": {"on_each_member's_sign": {"agree": 4, "disagree": 0}, "on_each_pair's_order": {"agree": 6, "disagree": 0}}, "PBE0-D3(BJ) against ωB97M-V": {"on_each_member's_sign": {"agree": 4, "disagree": 0}, "on_each_pair's_order": {"agree": 6, "disagree": 0}, "mean_difference": -0.075, "mean_absolute_difference_as_percent_of_the_mean_size": 4.3, "mean_absolute_difference_in_changes_between_members_as_percent_of_their_mean_size": 12.5}, "r²SCAN-D4 against ωB97M-V": {"on_each_member's_sign": {"agree": 4, "disagree": 0}, "on_each_pair's_order": {"agree": 6, "disagree": 0}, "mean_difference": -0.183, "mean_absolute_difference_as_percent_of_the_mean_size": 10.6, "mean_absolute_difference_in_changes_between_members_as_percent_of_their_mean_size": 27.8}, "B2GP-PLYP-D3(BJ) against ωB97M-V": {"on_each_member's_sign": {"agree": 4, "disagree": 0}, "on_each_pair's_order": {"agree": 6, "disagree": 0}, "mean_difference": -0.15, "mean_absolute_difference_as_percent_of_the_mean_size": 8.7, "mean_absolute_difference_in_changes_between_members_as_percent_of_their_mean_size": 6.3}, "CCSD(T) against ωB97M-V": {"on_each_member's_sign": {"agree": 4, "disagree": 0}, "on_each_pair's_order": {"agree": 6, "disagree": 0}, "mean_difference": -0.163, "mean_absolute_difference_as_percent_of_the_mean_size": 9.4, "mean_absolute_difference_in_changes_between_members_as_percent_of_their_mean_size": 12.2}}}, {"quantity": "the peak of the total cross section for ionisation by electrons, in Å²", "methods_and_checks": ["The binary-encounter-Bethe (BEB) model, on PySCF's Hartree–Fock orbitals with its threshold moved to DFT's ionisation energy, or on G₀W₀'s levels from ωB97X-D3(BJ). Both have core potentials beyond Ne. On 1 measured peak cross section of a transition metal's compound, BEB on Hartree–Fock's levels is off by 0.30 Å² (2.0%), but that is too few to judge."], "members": [{"member": "TiH3", "BEB on Hartree–Fock's levels": 5.43, "BEB on G₀W₀'s levels": 5.64}, {"member": "TiH2Cl", "BEB on Hartree–Fock's levels": 7.62, "BEB on G₀W₀'s levels": 8.25}, {"member": "TiHCl2", "BEB on Hartree–Fock's levels": 9.8, "BEB on G₀W₀'s levels": 10.8}, {"member": "TiCl3", "BEB on Hartree–Fock's levels": 12.0, "BEB on G₀W₀'s levels": 13.5}], "agreement": {"BEB on G₀W₀'s levels against BEB on Hartree–Fock's levels": {"on_each_member's_sign": {"agree": 4, "disagree": 0}, "on_each_pair's_order": {"agree": 6, "disagree": 0}, "mean_difference": 0.835, "mean_absolute_difference_as_percent_of_the_mean_size": 9.6, "mean_absolute_difference_in_changes_between_members_as_percent_of_their_mean_size": 19.4}}}, {"quantity": "the mean static electronic polarisability, in Å³", "methods_and_checks": ["ωB97M-V without its VV10 term, in PySCF, with all electrons in x2c-TZVPPall and diffuse functions. The polarisability is the electronic part alone, from the dipole in small static fields. The check that follows covers only the members that are marked as within it. On 16 measured polarisabilities (of hydrides, halides, three metallocenes and OsO4), ωB97M-V is off by a mean of 0.31 Å³ (3.6%), which passes the limit of 6% that was set beforehand, as do its trends."], "members": [{"member": "TiH3", "ωB97M-V": 7.16}, {"member": "TiH2Cl", "ωB97M-V": 8.6}, {"member": "TiHCl2", "ωB97M-V": 10.0}, {"member": "TiCl3", "ωB97M-V": 11.4}]}]}